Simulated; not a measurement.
{"formula": "AuBi2As", "space_group": "R-3m", "property": "band gap", "method": {"name": "HSE06, without phonons or spin–orbit coupling, but for the values that name the coupling", "program": "dft", "known_error": "In our tests HSE06 closed several narrow gaps, of up to 0.3 eV, and an optical one of 0.75 eV. A zero can also be false where the real crystal has a lower symmetry."}, "structure": {"cell": {"a": 4.1, "c": 21.117}, "sites": [["Au", "3a", 0, 0, 0], ["Bi", "6c", 0, 0, 0.2518], ["As", "3b", 0, 0, 0.5]], "relaxed_in": "r²SCAN+rVV10", "starting_structure": "a calculated one from the Alexandria database"}, "values": {"band_gap_eV": 0.0, "band_gap_with_spin_orbit_eV": 0.0}, "ground_state": {"method": "r²SCAN+rVV10", "program": "dft", "energy_above_hull_meV_per_atom": 53, "band_gap_eV": 0.0, "band_gap_with_spin_orbit_eV": 0.0, "magnetic_order": "none"}, "notes_on_the_results": {"notes": ["When HSE06 is made self-consistent with spin–orbit coupling, there is still no gap."]}, "run_times": {"this_property": ["HSE06 single point with band energies (4 atoms, 196 k-points, bands at 10 k-points): 22 s on 16 vCPUs (AMD EPYC).", "r²SCAN+SOC single point with band energies (4 atoms, 256 k-points, with a search for the band edges over many further k-points): 10 s on 16 vCPUs (AMD EPYC).", "HSE06+SOC single point with band energies (4 atoms, 196 k-points, bands at 2 k-points): 2.1 min on 16 vCPUs (AMD EPYC).", "r²SCAN single point, 2 runs (4 atoms): 5 s (108 k-points) and 12 s (2,048 k-points) on 4 vCPUs (AMD EPYC).", "r²SCAN single point with band energies (4 atoms, 500 k-points, bands at 213 k-points): 8 s on 4 vCPUs (AMD EPYC).", "Together these used 45 vCPU-minutes."]}}